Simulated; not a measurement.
{"formula": "RhAsO4", "space_group": "I4_1md", "property": "surface energy and band edges", "of": {"face": "(1 0 0)", "termination": "O, with RhAsO2 at 1.20 Å beneath it as cut"}, "method": {"name": "r²SCAN on a slab, with HSE06 for the band edges that are marked so", "program": "dft", "known_error": "In our tests on ten faces, ionisation energies were on average 0.4 eV off in HSE06 and 0.8 in r²SCAN, and up to 1.1 and 1.7 too low (MgO), and seven faces' affinities 0.3 and 0.4 eV off on average, and up to 0.9 and 1.2; the surface energy is untested."}, "notes": ["The band edges given are the crystal's own.", "Broken As–O bonds may be left dangling, and a face that rebonds can have a far lower energy and other band edges.", "The surface stress is rough: in our test on one face of a metal, it went from 0.8 to 1.9 N/m with the mesh and the thickness.", "The cut breaks 5.3 As–O (1.97 Å) and 5.3 Rh–O (1.98 Å) bonds per nm², for the two new faces together.", "The slab is bare and stoichiometric. A learned potential (PET-OMat) chose its cut and starting positions, from which r²SCAN relaxed it, with its middle held. A reconstruction may have been missed."], "caution": "Some of these results are doubtful; see the notes after them.", "values": {"surface_energy_J_per_m2": 0.97, "ionisation_energy_eV": 6.48, "electron_affinity_eV": 6.23, "ionisation_energy_hse06_eV": 7.57, "electron_affinity_hse06_eV": 6.07, "work_function_eV": 6.48, "gap_at_face_eV": 0.0, "tensile_surface_stress_averaged_over_directions_N_per_m": 0.9, "outer_atoms_move_out_from_slab_middle_A": {"O": {"least": -0.04, "greatest": 0.08}}}, "structure": {"cell": {"a": 6.349, "c": 5.949}, "sites": [["Rh", "4a", 0, 0, 0], ["As", "4a", 0, 0, 0.4879], ["O", "8b", 0, 0.1876, 0.2619], ["O", "8b", 0, 0.1899, 0.7242]], "relaxed_in": "r²SCAN", "starting_structure": "a calculated one from the Materials Project", "slab": {"atoms": 72, "thickness_A": 19.0, "surface_cell": {"a": 5.95, "b": 6.35, "gamma": 90.0}}}, "ground_state": {"method": "r²SCAN", "program": "dft", "energy_above_hull_meV_per_atom": 0, "magnetic_order": "none"}, "notes_on_the_results": {"notes": ["The face has states of its own at the Fermi level. Moments or a larger reconstruction could open a gap and lower the energy.", "The band edges in HSE06 rest on its gap for the crystal, of 1.50 eV. In our tests on eight semiconductors of Ru or Ir, HSE06's gaps were 0.3 eV wider than measured on average, and r²SCAN's were the nearer in six.", "HSE06 was run on a mesh that is coarse for a slab with no gap, so its band edges are less sure.", "The surface stress isn't converged with thickness: a thinner slab gives 1.2 N/m.", "The remaining notes are on the crystal's structure and ground state.", "In r²SCAN, a gap as narrow as this crystal's is often half the real one, or less."]}, "run_times": {"this_property": ["The learned potential PET-OMat, first guess at the structure, which DFT may not use (12 atoms): 10 s on 4 vCPUs (Intel Xeon).", "The learned potential PET-OMat, screening and relaxations of candidate slabs, 3 runs (at most 128 atoms): from 53 s (1 face) to 4.7 min (13 faces) on 16 vCPUs (Intel Xeon), summing to 7.2 min.", "r²SCAN relaxation in a fixed cell, 11 runs (cell with vacuum): from 23 s (36 atoms, 25 k-points, 6 steps) to 5.4 min (120 atoms, 28 k-points, 8 steps) on 16 vCPUs, summing to 18 min.", "r²SCAN single point, 17 runs: from 13 s (48 atoms, 16 k-points, cell with vacuum) to 6.6 min (120 atoms, 66 k-points, cell with vacuum) on 16 vCPUs (AMD EPYC), summing to 29 min.", "r²SCAN single point, 5 runs: from 16 s (12 atoms, 288 k-points) to 42 s (24 atoms, 144 k-points) on 4 vCPUs, summing to 2.2 min.", "r²SCAN single point with band energies, 2 runs (cell with vacuum): 2.2 min (60 atoms, 36 k-points, bands at 38 k-points) and 2.5 min (72 atoms, 90 k-points, bands at 22 k-points) on 16 vCPUs.", "r²SCAN single point with band energies, 2 runs (12 atoms, bands at 1 k-point): 7 s (5×5×5 k-mesh) and 9 s (192 k-points) on 4 vCPUs (AMD EPYC).", "HSE06 single point with band energies (12 atoms, 5×5×5 k-mesh, bands at 3 k-points): 26 s on 16 vCPUs (AMD EPYC).", "HSE06 single point, 4 runs (cell with vacuum): from 46 s (36 atoms, 9 k-points) to 4.8 min (48 atoms, 16 k-points) on 16 vCPUs, summing to 12 min.", "Together these used 19 vCPU-hours.", "These runs were for 4 cuts of its faces together."]}}